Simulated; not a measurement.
{"material": "amorphous Si₇₇Ca₂₃ oxide", "nominal_atomic_percent": {"Ca": 8.3, "O": 63.9, "Si": 27.8}, "how_its_cells_were_made": "The learned potential PET-MAD-S 1.6 cooled 6 melts of about 101 atoms (starting temperature 3800 to 4300 K) at 83 to 94 K/ps, with its pressure corrected to DFT's, to 45% of their starting temperature, and then to 300 K in a few ps. VASP, in r²SCAN+rVV10 without spin, then relaxed each glass's atoms and volume at 0 K. Springs kept the hot anions from pairing. So fast a quench leaves more disorder than a real glass has, and the composition may really crystallise or unmix.", "cell": "Number 6 of 6. One cell's values scatter about the glass's.", "atoms_in_the_cell": {"Ca": 8, "O": 64, "Si": 28}, "structure": {"method": "A learned potential's quench, last relaxed in r²SCAN+rVV10 by our DFT code.", "cubic_cell_side_angstrom": 11.296, "positions_angstrom": {"Ca": [[4.18, 1.85, 8.45], [5.07, 8.82, 5.57], [7.2, 2.77, 3.25], [6.06, 7.22, 9.54], [6.3, 9.65, 1.52], [7.77, 0.7, 6.8], [1.09, 1.8, 6.96], [4.81, 4.18, 10.9]], "O": [[8.1, 1.55, 1.22], [0.52, 9.16, 7.12], [11.15, 2.9, 5.26], [10.21, 0.94, 6.59], [2.61, 9.57, 9.85], [7.2, 11.28, 8.83], [5.38, 8.44, 3.38], [8.03, 7.72, 8.86], [8.85, 6.1, 6.16], [9.38, 6.64, 10.94], [8.28, 4.96, 1.37], [10.84, 4.79, 0.84], [0.85, 9.55, 0.39], [3.58, 6.05, 6.67], [4.19, 8.28, 8.02], [2.42, 8.66, 5.3], [5.36, 3.74, 8.77], [3.76, 2.2, 10.62], [6.25, 5.94, 0.01], [4.37, 4.19, 5.02], [8.47, 1.87, 4.88], [0.86, 3.64, 2.83], [9.09, 4.18, 10.21], [5.92, 2.58, 6.57], [6.66, 5.15, 7.01], [1.83, 2.29, 8.93], [1.59, 0.59, 10.87], [7.39, 7.42, 2.14], [6.55, 0.08, 2.88], [9.37, 1.61, 10.21], [4.71, 10.84, 8.99], [10.61, 5.19, 4.29], [6.59, 6.91, 4.99], [2.85, 10.36, 7.29], [5.94, 10.85, 5.5], [0.8, 7.32, 3.41], [1.52, 3.17, 0.26], [10.22, 8.55, 1.76], [11.16, 9.63, 3.97], [4.0, 6.07, 9.4], [0.05, 6.8, 6.21], [3.33, 2.09, 6.32], [1.63, 11.21, 2.8], [5.86, 5.69, 2.64], [3.33, 10.46, 0.96], [7.92, 2.98, 8.15], [10.63, 7.34, 8.73], [4.07, 10.83, 3.62], [1.77, 4.58, 5.18], [9.96, 11.02, 0.82], [5.76, 2.75, 1.42], [7.52, 4.5, 4.51], [2.76, 8.77, 2.74], [6.95, 2.64, 10.48], [6.12, 9.24, 10.53], [1.81, 7.15, 8.17], [10.6, 2.21, 1.25], [5.17, 1.82, 4.27], [3.23, 6.49, 4.15], [6.09, 0.31, 11.28], [9.66, 7.57, 4.19], [1.32, 11.12, 5.42], [10.69, 0.89, 3.88], [9.77, 9.08, 10.46]], "Si": [[2.28, 7.78, 3.89], [6.97, 5.94, 1.42], [10.0, 1.66, 5.18], [0.47, 4.09, 4.34], [2.1, 10.4, 11.15], [9.54, 1.25, 0.52], [8.36, 2.82, 9.73], [0.52, 11.09, 3.97], [6.26, 7.12, 3.38], [4.6, 2.65, 5.54], [10.53, 9.54, 0.5], [6.18, 10.7, 9.87], [3.36, 6.74, 8.14], [7.41, 5.57, 5.61], [0.38, 7.59, 7.59], [3.22, 5.3, 5.28], [10.11, 6.4, 5.24], [2.99, 10.36, 2.55], [0.33, 3.45, 1.3], [5.53, 0.21, 4.08], [6.47, 3.69, 7.67], [9.41, 5.14, 0.18], [6.6, 1.77, 0.53], [9.35, 7.7, 9.68], [3.61, 9.73, 8.6], [10.76, 8.26, 3.24], [1.72, 9.8, 6.27], [2.17, 2.1, 10.49]]}}, "density": {"method": "The volume that VASP's r²SCAN+rVV10 gave after the learned potential's quench.", "known_error": "It was 4% from the measured density (root mean square) in 45 oxide glasses and dense films.", "g_per_cm3": 2.46}, "thermal_conductivity": {"method": "Calculated by the harmonic theory of Allen and Feldman, in r²SCAN+rVV10 without spin, by our plane-wave PAW DFT code. That relaxed the cell's atoms again at its volume, to 0.003 eV/Å, and found its force constants by perturbation theory, at 500 eV and Γ. They were interpolated to 4×4×4 wavevectors, with the long-ranged forces of the Born charges. A mode's diffusivity sums its couplings to the others by the heat flux, and we gave that sum's delta function a Gaussian's standard deviation of 1.4 meV, which is four spacings of the lower half of the modes. The modes have Bose–Einstein statistics, and the structure is frozen at every temperature. Anharmonicity, the long free paths of sound waves, any electrons' heat and a film's interfaces are left out.", "known_error": "It usually reads low, and it failed its check on films. For about 55 bulk oxide glasses at room temperature, it gave a median 0.8 of the measured value, and 0.65 to 1.1 for eight in ten. About a quarter of those were measured as diffusivities, which we multiplied by our own heat capacities. For 19 oxide and nitride films the median was 0.8 too, but that range was 0.5 to 1.6, and it predicted the changes between one laboratory's films no better than assuming none. In–Zn and In–Ga–Zn oxides read 0.45 to 0.75, and no oxide of Hf or Zr could be checked. Other temperatures are nearly unchecked, and the cold values can be much lower still, as Si₃N₄'s was at 100 K.", "at_300_k_w_per_m_k": 0.84, "along_x_y_and_z_at_300_k_w_per_m_k": [0.764, 0.857, 0.898], "by_temperature_w_per_m_k": {"100 K": 0.433, "150 K": 0.594, "200 K": 0.704, "250 K": 0.782, "300 K": 0.84, "400 K": 0.918, "500 K": 0.967, "600 K": 1.0}}, "dielectric_response": {"method": "Perturbation theory in r²SCAN+rVV10 by our DFT code, on a shifted 2×2×2 mesh, with the ions' part from the harmonic modes at Γ. One soft mode can dominate that part in a cell.", "known_error": "These weren't themselves checked against measurements. In 356 oxide cells both constants were a median 2% above those of a method in VASP, whose static constant erred by about 25% against measured oxides. That one was 1.6 to 1.8 times too high for five of nine films with much La or Zr, and only 0.4 to 0.6 of the four highest measured constants, those of Nb₂O₅, SrTa₂O₆, LaLuO₃ and a bismuth borate.", "electronic_dielectric_constant": 2.36, "static_dielectric_constant": 5.57, "mean_born_charges_e": {"Ca": 2.33, "O": -1.67, "Si": 3.14}}, "run_times": ["r²SCAN+rVV10 relaxation, perturbation theory with a field and Allen–Feldman sums in our DFT code (100 atoms): 417 s on 16 vCPUs (AMD EPYC)."]}